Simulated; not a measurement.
{"formula": "Ti2WAu", "space_group": "P4/mmm", "property": "electric field gradients and quadrupole couplings", "method": {"name": "r²SCAN", "program": "dft", "known_error": "These runs use's own PAW data, which differ from the ground state's."}, "notes": ["The gradients are for atoms at rest. Vzz is the tensor's principal value of largest size. A coupling is the size of eQVzz/h, for the isotope's tabulated quadrupole moment Q (Stone, IAEA, INDC(NDS)-0833, 2021).", "Spin–orbit coupling is left out, which can move the gradients at and beside W and Au. In our tests it moved some heavy elements' by next to nothing, and Bi's in Bi₂Se₃ by over half.", "We haven't compared a gradient at W with measurement, so the known error doesn't cover it."], "caution": "Some of these results are doubtful; see the notes after them.", "values": {"sites": {"Ti": {"Vzz_1e21_V_per_m2": 1.56, "asymmetry": 0.0, "isotope": "49Ti", "quadrupole_coupling_size_MHz": 9.3, "highest_NQR_line_MHz": 1.99}, "W": {"Vzz_1e21_V_per_m2": 25.5, "asymmetry": 0.0}, "Au": {"Vzz_1e21_V_per_m2": -25.9, "asymmetry": 0.0, "Vzz_axis": "along c (towards a neighbouring W)", "isotope": "197Au", "quadrupole_coupling_size_MHz": 343, "highest_NQR_line_MHz": 172}}}, "structure": {"cell": {"a": 3.225, "c": 6.274}, "sites": [["Ti", "2g", 0, 0, 0.2333], ["W", "1c", 0.5, 0.5, 0], ["Au", "1d", 0.5, 0.5, 0.5]], "relaxed_in": "r²SCAN", "starting_structure": "a calculated one from the Alexandria database"}, "ground_state": {"method": "r²SCAN", "program": "dft", "energy_above_hull_meV_per_atom": 36, "magnetic_order": "none"}, "notes_on_the_results": {"notes": ["By Löwdin's projections in the DFT code, Au's d orbitals hold 9.56 electrons, and dxy + dx²−y² − (dxz + dyz)/2 − dz² is +0.05, with z along the axis of Vzz. These counts move charge from anions to cations, so they compare only between sites with like neighbours, and to about 0.03 electron. A positive imbalance makes Vzz more positive, but uneven p orbitals, which aren't counted, often outweigh it.", "The gradient at Au is less sure than the known error says. Those of linear gold(I) were 11 to 38% too small, and those of square-planar gold(III) up to 1.9 mm/s off, most of all where the measured one is near zero.", "At Ti and W, a coarser mesh of k-points may change the gradient by up to a quarter, or by 0.04 × 10²¹ V/m² where it is small."]}, "run_times": {"this_property": ["r²SCAN single point with electric field gradients (4 atoms, 15,000 k-points): 73 s on 4 vCPUs (Intel Xeon).", "r²SCAN single point with electric field gradients on a coarser k-mesh as a check (4 atoms, 5,832 k-points): 50 s on 4 vCPUs (Intel Xeon).", "r²SCAN single point (4 atoms, 3,150 k-points): 17 s on 4 vCPUs (AMD EPYC).", "Together these used 9.3 vCPU-minutes."]}}